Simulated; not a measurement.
{"material": "amorphous Sc₀.₈Si₀.₂O₁.₆ on 4H-SiC", "family": "amorphous insulators on GaN and silicon carbide", "design": {"channel": "4H-SiC", "host": "Sc", "guest": "Si", "share": 0.2, "nitrogen": 0}, "what": "one cell of amorphous Sc₀.₈Si₀.₂O₁.₆", "formula": "Sc32O64Si8", "method": "Quenched from the melt with the learned potential PET-MAD, which also gave the vibrations, and relaxed with its cell in r²SCAN (our DFT code). The gap with vibrations is from one snapshot, so its difference from the gap at rest is noisy. A gap is at Γ. It passes over one filled level for every 20 anions, and up to as many empty ones that are spread over fewer than ten atoms. Our DFT code is version 0.2.0, and VASP is version 6.6.1, in our patched build r10. PET-MAD gives forces in two ways, as the gradient of its energy and by a quicker direct prediction, which needn't agree with it. This cell was quenched with the gradient, and the glasses in the method's own check against measurements with the direct forces. The optical permittivity is from r²SCAN in VASP.", "check_against_measurements": {"summary": "Barriers for holes were compared with 18 photoemission values from three groups, mostly of simple oxides on GaN. A change of insulator within one group's values was 0.63 eV off, against 1.03 eV for predicting no change, but among the metal oxides alone it was hardly better than predicting no change. Barriers for electrons failed the same check (1.6 eV off, no better than no change), and oxynitrides, the interface's own dipole and the other properties are unchecked.", "properties": {"barrier for holes": {"bar": "missed, with an error in a change of 0.63 eV, where 0.5 was allowed and predicting no change gives 1.03", "least_change_taken_as_resolved": "0.65 eV"}}, "failed": {"barrier for electrons": "an error in a change of 1.63 eV, against a bar of 0.50 and 1.60 for predicting no change"}}, "known_limit": "Against 12 measured cases on GaN and SiC, ten of this method's conduction edges were within about 0.8 eV, as often high as low. MgO's was about 3 eV too low, and that of an oxide of Al and Ti 1.5 eV too high. So a change in the barrier for electrons between insulators was no better than predicting none.", "caveats": ["By our own rule, a cell is partly crystallised if its cations' strongest Bragg peak is over half a perfect crystal's. Glassy ones have 0.15 to 0.4 of it, and some lie between.", "The hybrid's gaps of these glasses can miss those of real films by about 2 eV either way. Silica's is 9.9 eV against a measured 8.9 (Afanas'ev and Stesmans, 2000), and MgO's barriers on GaN are 2.3 eV for holes and 0.1 for electrons, against a measured 1.2 and 2.8 (Supardan and colleagues, 2019)."], "quench_ps": 14.1, "partly_crystallised": false, "density_g_cm3": 3.262, "optical_permittivity_zz": 3.581, "gap_ev": {"r2scan": 4.198, "hse06": 5.348, "dielectric_dependent_pbe0": 6.388, "dielectric_dependent_pbe0_with_vibrations": 5.8}, "cations": {"Sc": {"anions_around": 5.656, "median_bond_angstrom": 2.102}, "Si": {"anions_around": 4.0, "median_bond_angstrom": 1.629}}, "largest_force_left_ev_angstrom": 0.033, "structure_from_learned_potential": {"lattice_angstrom": [[11.127, 0.0, 0.0], [0.0, 11.127, 0.0], [0.0, 0.0, 11.127]], "sites_fractional": [["O", 0.7533, 0.1813, 0.7837], ["Sc", 0.8427, 0.2858, 0.433], ["Sc", 0.2135, 0.2894, 0.4692], ["O", 0.2237, 0.4098, 0.6114], ["Sc", 0.3802, 0.9335, 0.5487], ["O", 0.9494, 0.8007, 0.5913], ["O", 0.9079, 0.5749, 0.3237], ["Sc", 0.1065, 0.2577, 0.9668], ["O", 0.1474, 0.8398, 0.8213], ["O", 0.7494, 0.649, 0.4919], ["Sc", 0.9094, 0.924, 0.2728], ["O", 0.6993, 0.764, 0.9697], ["O", 0.1399, 0.2737, 0.1532], ["O", 0.1936, 0.9969, 0.5589], ["Si", 0.0328, 0.3708, 0.1839], ["Sc", 0.9489, 0.6729, 0.4682], ["O", 0.419, 0.4914, 0.7633], ["O", 0.5079, 0.5054, 0.5097], ["Sc", 0.514, 0.3459, 0.4167], ["O", 0.9543, 0.3239, 0.2961], ["O", 0.6037, 0.5296, 0.9559], ["Sc", 0.4713, 0.7716, 0.3195], ["O", 0.3537, 0.8017, 0.9143], ["Si", 0.8124, 0.1319, 0.0937], ["O", 0.8038, 0.0759, 0.2273], ["O", 0.2841, 0.631, 0.5326], ["O", 0.2793, 0.3151, 0.937], ["O", 0.4103, 0.3681, 0.2561], ["O", 0.5322, 0.766, 0.5084], ["O", 0.3809, 0.1378, 0.1703], ["Sc", 0.8848, 0.0763, 0.8661], ["Sc", 0.2828, 0.5036, 0.2313], ["Sc", 0.6121, 0.1777, 0.9371], ["O", 0.4889, 0.055, 0.9647], ["O", 0.7633, 0.1321, 0.507], ["O", 0.1025, 0.5014, 0.1876], ["O", 0.1297, 0.7442, 0.0915], ["Sc", 0.1955, 0.8307, 0.2777], ["O", 0.5103, 0.2962, 0.0504], ["Sc", 0.6031, 0.6527, 0.0909], ["Si", 0.4711, 0.252, 0.1859], ["O", 0.5821, 0.6345, 0.2698], ["O", 0.0544, 0.5649, 0.5502], ["O", 0.0693, 0.1872, 0.5467], ["O", 0.3602, 0.7991, 0.6792], ["Sc", 0.4292, 0.6244, 0.6288], ["Sc", 0.3481, 0.1448, 0.8791], ["O", 0.5429, 0.9375, 0.2728], ["Si", 0.8428, 0.7919, 0.9833], ["Sc", 0.6766, 0.4744, 0.5729], ["Sc", 0.9824, 0.82, 0.7601], ["O", 0.7755, 0.9037, 0.3939], ["Sc", 0.3158, 0.7201, 0.0648], ["Sc", 0.7142, 0.6173, 0.8438], ["O", 0.5002, 0.222, 0.7945], ["Sc", 0.8534, 0.9549, 0.5512], ["O", 0.7407, 0.0498, 0.9923], ["O", 0.9452, 0.1392, 0.0324], ["Sc", 0.1368, 0.0986, 0.7085], ["Si", 0.663, 0.7435, 0.572], ["O", 0.8873, 0.694, 0.8782], ["O", 0.7405, 0.2588, 0.0712], ["O", 0.6327, 0.639, 0.6821], ["O", 0.3287, 0.8751, 0.3913], ["Sc", 0.99, 0.6518, 0.1867], ["Sc", 0.7879, 0.4228, 0.0218], ["O", 0.5304, 0.0401, 0.5305], ["O", 0.2807, 0.9197, 0.1321], ["Sc", 0.8718, 0.3201, 0.7432], ["O", 0.7693, 0.5587, 0.131], ["O", 0.7201, 0.8581, 0.6378], ["Sc", 0.2038, 0.1035, 0.1786], ["Sc", 0.6473, 0.0414, 0.3666], ["Si", 0.294, 0.8553, 0.7964], ["Sc", 0.1126, 0.9111, 0.0207], ["Sc", 0.6226, 0.1511, 0.6401], ["Sc", 0.4569, 0.963, 0.114], ["O", 0.1804, 0.088, 0.9762], ["O", 0.8003, 0.4518, 0.8387], ["O", 0.0289, 0.7693, 0.3257], ["O", 0.1877, 0.1291, 0.3594], ["Sc", 0.7349, 0.5572, 0.3128], ["O", 0.9643, 0.3832, 0.0523], ["O", 0.071, 0.9712, 0.189], ["Sc", 0.3905, 0.333, 0.6731], ["O", 0.4795, 0.7797, 0.1188], ["O", 0.0076, 0.22, 0.8114], ["O", 0.9566, 0.9995, 0.7158], ["O", 0.8771, 0.7904, 0.1255], ["Sc", 0.4217, 0.433, 0.9397], ["O", 0.381, 0.264, 0.4998], ["O", 0.844, 0.3819, 0.5832], ["O", 0.3585, 0.5449, 0.0616], ["O", 0.5717, 0.2092, 0.2863], ["Si", 0.1075, 0.0687, 0.4649], ["O", 0.3051, 0.9987, 0.7714], ["O", 0.265, 0.2115, 0.7251], ["Si", 0.1899, 0.5242, 0.5261], ["O", 0.9888, 0.0002, 0.4236], ["O", 0.5923, 0.3145, 0.5948], ["O", 0.3048, 0.6806, 0.2572], ["O", 0.9284, 0.9033, 0.9323], ["O", 0.7028, 0.4013, 0.3958], ["O", 0.2056, 0.4538, 0.3937]]}, "structure_after_r2scan": {"lattice_angstrom": [[10.893, 0.009, 0.208], [0.009, 11.16, 0.138], [0.208, 0.138, 11.257]], "sites_fractional": [["O", 0.7473, 0.181, 0.7819], ["Sc", 0.8417, 0.289, 0.4348], ["Sc", 0.2105, 0.2949, 0.4566], ["O", 0.2105, 0.4064, 0.6044], ["Sc", 0.3843, 0.9305, 0.5488], ["O", 0.9533, 0.7917, 0.5934], ["O", 0.9023, 0.5816, 0.3136], ["Sc", 0.1007, 0.2547, 0.9691], ["O", 0.1522, 0.8727, 0.821], ["O", 0.7419, 0.6453, 0.4885], ["Sc", 0.913, 0.9207, 0.2742], ["O", 0.6988, 0.7484, 0.9682], ["O", 0.1358, 0.2654, 0.1533], ["O", 0.1979, 0.9989, 0.5614], ["Si", 0.038, 0.3719, 0.1835], ["Sc", 0.9394, 0.6724, 0.4617], ["O", 0.3966, 0.5001, 0.7658], ["O", 0.4887, 0.4918, 0.5261], ["Sc", 0.5089, 0.3396, 0.4209], ["O", 0.961, 0.3316, 0.3028], ["O", 0.61, 0.5186, 0.9424], ["Sc", 0.4725, 0.7737, 0.314], ["O", 0.3606, 0.826, 0.9189], ["Si", 0.8125, 0.1234, 0.0908], ["O", 0.8047, 0.0708, 0.2256], ["O", 0.2639, 0.6383, 0.5475], ["O", 0.2725, 0.3211, 0.9512], ["O", 0.4029, 0.3588, 0.265], ["O", 0.5267, 0.7633, 0.5079], ["O", 0.3943, 0.1344, 0.1703], ["Sc", 0.8772, 0.0704, 0.8615], ["Sc", 0.2959, 0.5107, 0.2304], ["Sc", 0.6129, 0.1925, 0.9371], ["O", 0.4918, 0.0659, 0.9553], ["O", 0.7693, 0.1282, 0.503], ["O", 0.1146, 0.4995, 0.1825], ["O", 0.1319, 0.7532, 0.0768], ["Sc", 0.1998, 0.8405, 0.285], ["O", 0.5198, 0.3057, 0.062], ["Sc", 0.5814, 0.6287, 0.0876], ["Si", 0.4769, 0.2517, 0.1922], ["O", 0.5599, 0.6188, 0.2725], ["O", 0.0359, 0.5523, 0.5376], ["O", 0.0694, 0.1863, 0.5453], ["O", 0.3601, 0.8019, 0.6865], ["Sc", 0.4149, 0.6271, 0.6342], ["Sc", 0.3473, 0.1562, 0.8833], ["O", 0.5511, 0.9376, 0.2669], ["Si", 0.843, 0.7815, 0.9823], ["Sc", 0.6652, 0.4681, 0.5758], ["Sc", 0.991, 0.8194, 0.7584], ["O", 0.779, 0.8975, 0.3976], ["Sc", 0.3194, 0.7323, 0.0645], ["Sc", 0.7205, 0.6149, 0.8374], ["O", 0.488, 0.2723, 0.8247], ["Sc", 0.8578, 0.9449, 0.5522], ["O", 0.7331, 0.0476, 0.9966], ["O", 0.9491, 0.1218, 0.027], ["Sc", 0.142, 0.0993, 0.7085], ["Si", 0.6566, 0.7382, 0.5721], ["O", 0.8977, 0.6896, 0.8773], ["O", 0.7495, 0.2542, 0.0656], ["O", 0.626, 0.6314, 0.6809], ["O", 0.3315, 0.8745, 0.395], ["Sc", 0.005, 0.6559, 0.1848], ["Sc", 0.7869, 0.4217, 0.0195], ["O", 0.5365, 0.036, 0.5253], ["O", 0.2926, 0.9216, 0.1399], ["Sc", 0.8767, 0.3187, 0.7415], ["O", 0.7475, 0.5441, 0.1328], ["O", 0.715, 0.85, 0.6363], ["Sc", 0.213, 0.1024, 0.1779], ["Sc", 0.6495, 0.0381, 0.3635], ["Si", 0.3044, 0.8744, 0.799], ["Sc", 0.1025, 0.9228, 0.0188], ["Sc", 0.6345, 0.1405, 0.6298], ["Sc", 0.4719, 0.9634, 0.105], ["O", 0.1891, 0.0888, 0.981], ["O", 0.815, 0.4499, 0.8374], ["O", 0.0299, 0.7694, 0.3224], ["O", 0.1939, 0.1287, 0.358], ["Sc", 0.7257, 0.5575, 0.3102], ["O", 0.9667, 0.384, 0.0568], ["O", 0.0748, 0.9732, 0.1899], ["Sc", 0.3811, 0.3435, 0.6717], ["O", 0.489, 0.7814, 0.1188], ["O", 0.0052, 0.2093, 0.8128], ["O", 0.9483, 0.9945, 0.7109], ["O", 0.8788, 0.7818, 0.1218], ["Sc", 0.4248, 0.4272, 0.9322], ["O", 0.3714, 0.2577, 0.5056], ["O", 0.8335, 0.3757, 0.5852], ["O", 0.3882, 0.558, 0.0653], ["O", 0.5768, 0.2105, 0.2922], ["Si", 0.1122, 0.0688, 0.4665], ["O", 0.329, 0.0133, 0.7593], ["O", 0.2564, 0.2226, 0.7393], ["Si", 0.1799, 0.5257, 0.5248], ["O", 0.9979, 0.9932, 0.4243], ["O", 0.5836, 0.3009, 0.5961], ["O", 0.2989, 0.689, 0.2536], ["O", 0.9231, 0.8986, 0.9282], ["O", 0.6971, 0.4026, 0.4017], ["O", 0.2148, 0.4675, 0.3926]]}, "run_times": ["r²SCAN and HSE06 on the channel's crystal in our DFT code (8 atoms): 8 s on 16 vCPUs (Intel Xeon).", "melt and quench of the insulator on the channel with PET-MAD, 10 runs (284 atoms): 1,145 to 1,825 s each on 16 vCPUs (AMD EPYC, Intel Xeon).", "r²SCAN relaxation of the stack in our DFT code, 10 runs (380 atoms): 233 to 642 s each on 16 vCPUs (Intel Xeon).", "melt, quench and vibrations of the glass with PET-MAD, on its energy's gradient, 6 runs (104 atoms): 3,682 to 3,884 s each on 4 vCPUs (AMD EPYC).", "r²SCAN relaxation of the glass in our DFT code, 6 runs (104 atoms): 75 to 709 s each on 16 vCPUs (AMD EPYC, Intel Xeon).", "levels of the glass in our DFT code, once with HSE06 and twice with dielectric-dependent PBE0, 6 runs (104 atoms): 273 to 577 s each on 16 vCPUs (AMD EPYC, Intel Xeon)."]}